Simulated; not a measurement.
{"formula": "Rb4Ge(P2S6)2", "space_group": "C2/c", "property": "the band gap as a Kohn–Sham gap plus an explicit derivative discontinuity", "method": {"name": "the GLLB-SC potential, starting from the crystal as relaxed in r²SCAN+rVV10", "program": "GPAW 26.7.0", "run_in": "GLLB-SC", "in_general": "Kuisma and colleagues' potential (2010) models exact exchange, and jumps when an electron is added. It runs self-consistently on the ground state's structure, in any antiferromagnetic order, without spin–orbit coupling. Against measured gaps (Tran and Blaha's list, 2017), at measured cells, ours err by 0.35 eV without bias for 29 common s–p semiconductors. They average 0.8 eV too high for 19 wide-gap insulators, and 0.9 too low for four copper(I) compounds. GPAW gives the levels and the discontinuity, and our own scripts find the band edges. Any check in JDFTx uses pseudopotentials from an atomic solver of our own, since it can't read GPAW's files."}, "structure": {"cell": {"a": 12.175, "b": 7.989, "c": 23.532, "beta": 100.16}, "sites": [["Rb", "8f", 0.0913, 0.0756, 0.1874], ["Rb", "8f", 0.1873, 0.4783, 0.5479], ["Ge", "4e", 0, 0.5268, 0.25], ["P", "8f", 0.0913, 0.2959, 0.8726], ["P", "8f", 0.1483, 0.4357, 0.3843], ["S", "8f", 0.0442, 0.2997, 0.4204], ["S", "8f", 0.0693, 0.3414, 0.6809], ["S", "8f", 0.0705, 0.2141, 0.9484], ["S", "8f", 0.1425, 0.3686, 0.2936], ["S", "8f", 0.1843, 0.1656, 0.8267], ["S", "8f", 0.1938, 0.0624, 0.5779]], "relaxed_in": "r²SCAN+rVV10", "starting_structure": "a measured one from the Crystallography Open Database"}, "values": {"band_gap_in_GLLB-SC_in_eV": 3.67, "excess_of_the_least_direct_gap_over_the_band_gap_in_GLLB-SC_in_eV": 0.05}, "notes_on_the_results": {"notes": ["Band gap in GLLB-SC, by GPAW, on the structure that r²SCAN+rVV10 gave: 3.67 eV, indirect, from the zone-boundary point k = (0.5, 0.5, −0.5) to Γ. The least direct gap is 3.72 eV, at Γ. Here k is in the reciprocal axes of the conventional cell.", "The Kohn–Sham levels lie 2.65 eV apart, and the derivative discontinuity raises the empty ones by 1.02 eV.", "Band gap in r²SCAN+rVV10 itself, by our DFT code in the ground state: 2.44 eV, indirect, from a point near k = (0.48, 0, −0.48) to a point near k = (0, 0.08, 0)."]}, "run_times": {"this_calculation": ["GPAW, GLLB-SC ground state and band-edge search (42 atoms, 12 k-points): 2.9 h on 16 vCPUs (Intel Xeon)."]}}